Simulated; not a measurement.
{"formula": "ThRuSi3", "space_group": "I4mm", "property": "electric field gradients and quadrupole couplings", "method": {"name": "r²SCAN", "program": "dft", "known_error": "In our tests on 74 crystals, 83 quadrupole couplings of various elements lay typically 10% from the measured ones, and within 25% four times in five, though small ones can be far off."}, "notes": ["The gradients are for atoms at rest. Vzz is the tensor's principal value of largest size. A coupling is the size of eQVzz/h, for the isotope's tabulated quadrupole moment Q (Stone, IAEA, INDC(NDS)-0833, 2021). A site's number counts its element's sites in the structure's order.", "Spin–orbit coupling is left out, which can move the gradients at and beside Th. In our tests it moved some heavy elements' by next to nothing, and Bi's in Bi₂Se₃ by over half.", "We haven't compared a gradient at Th with measurement, so the known error doesn't cover it."], "caution": "Some of these results are doubtful; see the notes after them.", "values": {"sites": {"Th": {"Vzz_1e21_V_per_m2": 6.21, "asymmetry": 0.0, "isotope": "229Th", "quadrupole_coupling_size_MHz": 467, "highest_NQR_line_MHz": 140}, "Ru": {"Vzz_1e21_V_per_m2": -5.36, "asymmetry": 0.0, "Vzz_axis": "along c (towards a neighbouring Si)", "isotope": "101Ru", "quadrupole_coupling_size_MHz": 59.6, "highest_NQR_line_MHz": 17.9}, "Si1": {"Vzz_1e21_V_per_m2": -3.33, "asymmetry": 0.0}, "Si2": {"Vzz_1e21_V_per_m2": 6.48, "asymmetry": 0.26}}}, "structure": {"cell": {"a": 4.228, "c": 9.903}, "sites": [["Th", "2a", 0, 0, 0], ["Ru", "2a", 0, 0, 0.3394], ["Si", "2a", 0, 0, 0.5766], ["Si", "4b", 0, 0.5, 0.232]], "relaxed_in": "r²SCAN", "starting_structure": "a calculated one from the Materials Project"}, "ground_state": {"method": "r²SCAN", "program": "dft", "energy_above_hull_meV_per_atom": 0, "magnetic_order": "none"}, "notes_on_the_results": {"notes": ["By Löwdin's projections, Ru's d orbitals hold 7.58 electrons, and dxy + dx²−y² − (dxz + dyz)/2 − dz² is −0.03, with z along the axis of Vzz. These counts move charge from anions to cations, so they compare only between sites with like neighbours, and to about 0.03 electron. A positive imbalance makes Vzz more positive, but uneven p orbitals, which aren't counted, often outweigh it.", "At Th, Si1 and Si2, a coarser mesh of k-points may change the gradient by up to a quarter, or by 0.04 × 10²¹ V/m² where it is small."]}, "run_times": {"this_property": ["r²SCAN single point with electric field gradients, 2 runs (5 atoms): 14 s (2,025 k-points) and 26 s (4,500 k-points) on 4 vCPUs (AMD EPYC).", "r²SCAN single point (5 atoms, 972 k-points): 8 s on 4 vCPUs (AMD EPYC).", "Together these used 3.2 vCPU-minutes."]}}